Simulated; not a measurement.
{"formula": "Rb3LaSb2O8", "space_group": "P-3m1", "property": "spin–orbit splittings at the band edges", "method": {"name": "r²SCAN with spin–orbit coupling", "program": "dft", "known_error": "In our tests on 11 semiconductors with no atom heavier than tellurium, r²SCAN's split-off energies were typically 5% under the measured ones (in Carrier and Wei, arXiv:cond-mat/0403409), while its gaps are usually too narrow, and its spin splittings have had only one test against measurement (Sakano et al., arXiv:1205.3005)."}, "notes": ["The bands, and so the gap, were made self-consistent with spin–orbit coupling, with no atom moved.", "The crystal has an inversion, which with time reversal keeps every level twofold, so no band's spins are split.", "The remaining notes are on the crystal's structure and ground state.", "The gap in r²SCAN is typically 20 to 30% too narrow, by our tests."], "values": {"r²SCAN_gap_without_the_coupling_eV": 3.55, "r²SCAN_gap_with_the_coupling_eV": 3.55, "valence_top_at": "K", "conduction_bottom_at": "Γ", "valence_spin_splitting_meV": 0, "valence_spin_splitting_coefficient_α_eV_Å": 0, "conduction_spin_splitting_meV": 0, "conduction_spin_splitting_coefficient_α_eV_Å": 0}, "structure": {"cell": {"a": 6.299, "c": 8.021}, "sites": [["Rb", "1a", 0, 0, 0], ["Rb", "2d", "1/3", "2/3", 0.3304], ["La", "1b", 0, 0, 0.5], ["Sb", "2d", "1/3", "2/3", 0.7762], ["O", "2d", "1/3", "2/3", 1.0057], ["O", "6i", 0.1749, 0.8251, 0.6793]], "relaxed_in": "r²SCAN", "starting_structure": "a calculated one from the Alexandria database"}, "ground_state": {"method": "r²SCAN", "program": "dft", "energy_above_hull_meV_per_atom": 59, "magnetic_order": "none"}, "notes_on_the_results": {"notes": ["Without the coupling, the valence edge at K has three levels within 260 meV. With it, the second pair of levels there lies 257 meV lower than the first, and the third 264 meV lower. The closest fit to one threefold level has a split-off energy of 10 meV. That doesn't count as a value, since unrelated levels can fit so small an energy by chance.", "Without the coupling, the conduction edge isn't a threefold level that lies clear of the other bands, so it gets no split-off energy."]}, "run_times": {"this_property": ["r²SCAN+SOC single point with band energies (14 atoms, 36 k-points, with a search for the band edges over many further k-points): 13 s on 16 vCPUs (Intel Xeon)."]}}